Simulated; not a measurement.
{"title": "Diffusion of Zn through NbC, by C vacancies", "series": ["Guests in NbC, on the C site", "Zn in conducting carbides, on a non-metal's site"], "method": "Plane-wave PAW DFT in our DFT code, in a neutral periodic cell of the ideal crystal, of fixed size, at 0 K, with no zero-point energy or spin–orbit coupling. The learned potential PET-OMat-S 1.0 proposed starting structures, and gives none of the values. r²SCAN relaxed them with quicker settings: a 2×2×2 k-mesh, a smearing of 0.2 eV, coarser grids, larger cores for a host's late metals, and plane waves that fade out around 390 eV. r²SCAN's energies are single points at those structures, on a 5×5×5 mesh (interpolated from a coarser one) with that cutoff at 390 eV and a search for lower electronic and magnetic states, and are extrapolated from a smearing of 0.1 eV to none. PBEsol, RPBE and optB86b-vdW gave single points on the coarse mesh, with spin only where r²SCAN has moments and with those structures stretched to each one's own lattice, and take r²SCAN's correction for the mesh.", "search": "The potential found 9 forms and tried 64 paths between them. r²SCAN then made 11 relaxations, screened the saddles that could matter by single points, and made 4 climbing-image elastic bands, from bent starts. No saddle's vibrations were calculated. The search allows one vacancy, within 5.8 Å of the guest, and at most one host atom on a wrong site, so it leaves out clusters of vacancies. This is diffusion through the perfect lattice, while in a real film grain boundaries are often much faster.", "definitions": "The migration barrier is the highest saddle of the lowest path found on which the guest can travel without end, over the defect's lowest form. The pair has to travel as a whole, so the vacancy must also get round the guest, or leave it and come back. A binding energy is positive where the two attract. The activation energies are the highest saddle over the lone guest on its site, with and without the cost of making the vacancy, and hold at low temperature while few guests are paired. But where a vacancy costs less than the binding energy, most guests on these sites are paired in equilibrium, so the one with equilibrium vacancies counts from the pair, and equals the migration barrier. Clusters aren't allowed for. A guest that prefers another sort of site has to pay that difference too. A removed host atom goes to a reservoir at either of two limits. Each is where the host meets that pure element (body-centred cubic Nb; diamond) or, if that comes first, where the other element's vacancies cost nothing. Each method has its own limits, which are named as in r²SCAN. These are outer bounds, which ignore antisites, the host's other compounds and any that the guest would form. A relaxation volume is by how much the defect would swell a free crystal, and directions are on the conventional cell's three axes.", "known_errors": "Against measurements, the main method's activation energies with equilibrium vacancies, taken at a pure element's chemical potential or midway between the two and not at these records' narrower limits, were 51% off on average (2.25 eV, and at worst 101% too high, for Mo in MoSi₂) for 10 cases in TiC, ZrC, NbC, NiAl, MoSi₂, TiSi₂, CoSi₂ and TiN, and 9 were too high. That misses our mark for the values. The other functionals erred alike. The cell's size and the search's limits explain a part. The rest, which wasn't tested, is probably that real samples are off stoichiometry, and diffuse by clusters of defects or along boundaries. So diffusion in a real film may be many decades faster. The barrier wasn't checked apart from the other terms. In tests, a final mesh 1.6 times as dense moved 9 barriers by 0.01 eV on average (0.4% of their size, and 0.03 eV at most), and 21 vacancies' formation energies by 0.03 eV on average (1.4% of their size, and 0.13 eV at most). Cells of twice the size moved 14 barriers by 0.09 eV on average (3.0% of their size, and 0.39 eV at most), and 12 vacancies' formation energies by 0.07 eV on average (2.3% of their size, and 0.29 eV at most). VASP in our DFT code's place moved 7 barriers by 0.01 eV on average (0.3% of their size, and 0.02 eV at most), and 4 vacancies' formation energies by 0.01 eV on average (0.3% of their size, and 0.02 eV at most). The search can miss a lower path or form. Of 53 routes that a test searched again, twice as hard and with other potentials, 4 ended with a saddle or a resting form over 0.1 eV lower, and 2 with one that much higher, by up to 23% of the barrier. Binding energies are less sure in proportion. The denser mesh moved 7 of them by 0.03 eV on average (9% of their size, and 0.06 eV at most), and the larger cells moved 10 by 0.04 eV (10%, and 0.14 eV at most).", "host": {"name": "NbC", "structure": "rock salt", "space_group": "Fm-3m (225)", "r²SCAN lattice constants, Å": [4.482, 4.482, 4.482], "r²SCAN bulk modulus, GPa": 311, "supercell": "128 sites, at least 12.68 Å from their images", "formation energy, eV per atom": {"r²SCAN": -0.69, "PBEsol": -0.63, "RPBE": -0.61, "optB86b-vdW": -0.65}, "r²SCAN mean Bader charges, e": {"Nb": 1.85, "C": -1.85}}, "values": {"migration barrier, eV": {"r²SCAN": 2.58, "PBEsol": 2.68, "RPBE": 2.47, "optB86b-vdW": 2.7}, "binding energy of the lowest pair, eV": {"r²SCAN": -0.06, "PBEsol": -0.07, "RPBE": -0.06, "optB86b-vdW": -0.07}, "activation energy at a fixed concentration of vacancies, eV": {"r²SCAN": 2.64, "PBEsol": 2.75, "RPBE": 2.53, "optB86b-vdW": 2.77}, "r²SCAN binding energy of a pair 5.49 Å apart, eV": -0.06, "the path's highest hop that moves the guest": {"in which": "the guest moves 3.05 Å", "its top over the lowest pair, eV": {"r²SCAN": 2.5, "PBEsol": 2.68, "RPBE": 2.47, "optB86b-vdW": 2.7}}, "directions": "That barrier is for travel in all three dimensions."}, "rates": {"about": "Each is log₁₀ of a rate in s⁻¹, as ν exp(−E/kT) with that functional's energy. ν is 16 THz, the frequency in a sine-shaped well of the limiting hop's r²SCAN height, length and mass. That leaves out the entropy and the number of equivalent hops, which can add two or more decades, and an error of 0.1 eV is 0.75 decades at 400 °C.", "one pair's passages over the highest saddle": {"100 °C": {"r²SCAN": -21.6, "PBEsol": -23.0, "RPBE": -20.2, "optB86b-vdW": -23.2}, "400 °C": {"r²SCAN": -6.1, "PBEsol": -6.9, "RPBE": -5.3, "optB86b-vdW": -7.0}, "800 °C": {"r²SCAN": 1.1, "PBEsol": 0.6, "RPBE": 1.6, "optB86b-vdW": 0.5}}}, "the lowest form, in r²SCAN": {"form": "The guest is on a site of C, 0.01 Å from its centre. Empty site: C (5.5 Å from the guest).", "guest's nearest atoms' distances, Å": {"Nb": [2.44, 2.44, 2.45, 2.45, 2.45, 2.45], "C": [3.17, 3.17, 3.17]}, "guest's Bader charge, e": -0.73, "guest's Bader volume, Å³": 14.2, "guest's moment, μB": 0.0, "relaxation volume, Å³": 9.5, "atoms around the guest (x y z from it, Å)": "Nb -2.44 0.00 0.00; Nb 0.00 -2.44 0.00; Nb 0.01 0.01 -2.45; Nb 2.45 0.00 0.00; Nb 0.00 2.45 0.00; Nb 0.03 0.03 2.45; C 0.00 -2.24 2.24; C -2.24 0.00 2.24; C -2.24 -2.24 -0.01; C 2.25 2.25 0.00; C 2.25 -2.24 0.00; C -2.24 2.25 0.00; C 0.00 -2.25 -2.25; C -2.25 0.00 -2.25; C 2.25 0.00 -2.25; C 0.00 2.25 -2.25; C 2.25 0.01 2.25; C 0.01 2.25 2.25"}, "the highest saddle, in r²SCAN": {"on a hop in which": "an atom of C moves 1.88 Å", "that atom's nearest atoms' distances, Å": {"Nb": [2.02, 2.07, 2.11], "Zn": [2.03], "C": [2.52]}, "guest's nearest atoms' distances, Å": {"C": [2.03], "Nb": [2.43, 2.45, 2.45, 2.46, 2.47, 2.5]}, "guest's Bader charge, e": -0.53, "guest's Bader volume, Å³": 13.3, "guest's moment, μB": 0.0, "relaxation volume, Å³": 14.5, "atoms around the guest (x y z from it, Å)": "C -1.30 1.42 0.63; Nb 0.00 -0.18 2.43; Nb 0.09 -0.12 -2.44; Nb 0.26 2.43 -0.16; Nb -2.45 -0.23 -0.01; Nb 2.47 -0.10 0.01; Nb 0.07 -2.50 -0.01; C -2.19 -0.10 -2.23; C 0.09 2.17 -2.25; C 2.28 -0.08 2.24; C 2.37 2.17 -0.01; C 2.31 -0.10 -2.25; C 0.05 -2.32 2.25; C -2.20 -2.37 0.00; C 0.06 -2.34 -2.24; C -2.26 -0.18 2.33; C 2.30 -2.33 0.00"}, "path": {"about": "Energies here are r²SCAN's with the quicker settings, over form A, which is the lowest with the final ones. These hops can be repeated without end, and each round advances the guest by 1.58 Å along [1 -1 0] on average.", "forms": {"A": {"energy, eV": 0.0, "form": "The guest is on a site of C, 0.01 Å from its centre. Empty site: C (5.5 Å from the guest)."}, "B": {"energy, eV": 0.29, "form": "The guest is on a site of C, 0.06 Å from its centre. Empty site: C (3.1 Å from the guest)."}, "C": {"energy, eV": 2.32, "form": "The guest is on a site of C, 0.03 Å from its centre. Empty or shared sites: C (3.2 Å from the guest), C (3.2 Å from the guest). An atom of C lies off the sites, 1.95 Å from the guest."}}, "hops": [{"from": "B", "to": "C", "in which": "an atom of C moves 1.88 Å", "top, eV": 2.58}, {"from": "C", "to": "B", "in which": "an atom of C moves 1.88 Å", "top, eV": 2.58}, {"from": "B", "to": "B", "in which": "the guest moves 3.05 Å", "top, eV": 2.49}]}, "notes_on_the_results": {"doubts": ["In PBEsol and RPBE, unlike r²SCAN, this ideal crystal would gain by forming vacancies or its elements at any chemical potentials, so they have no values at the limits. In PBEsol that may come only from a slight distortion of the perfect supercell."]}, "run_times": ["r²SCAN relaxation of the perfect supercell, in our DFT code (128 atoms): 99 s on 16 vCPUs (AMD EPYC).", "r²SCAN single points at the full cutoff, on the fine mesh with a search for lower electronic states, and on the coarse mesh, in our DFT code, 2 runs (127 to 128 atoms): 658 to 703 s each on 16 vCPUs (AMD EPYC).", "single points in PBEsol, RPBE, optB86b-vdW, in our DFT code, 2 runs (127 to 128 atoms): 95 to 96 s each on 8 vCPUs (AMD EPYC).", "relaxations of a reference crystal or molecule in each functional, in our DFT code, 8 runs (1 to 8 atoms): 4 to 12 s each on 8 vCPUs (AMD EPYC).", "a search for forms and paths with the learned potential PET-OMat-S 1.0, which only proposes structures (127 atoms): 829 s on 8 vCPUs (Intel Xeon).", "a stretch of the search for the lowest path, which is many r²SCAN relaxations and elastic bands, in our DFT code (127 atoms): 88 s on one H100.", "r²SCAN single points at the full cutoff, on the fine mesh with a search for lower electronic states, and on the coarse mesh, in our DFT code, 4 runs (127 to 128 atoms): 25 to 42 s each on one H100.", "single points in PBEsol, RPBE, optB86b-vdW, in our DFT code, 2 runs (127 to 128 atoms): 17 to 18 s each on one H100.", "a search for single sites' forms with the learned potential PET-OMat-S 1.0, which only proposes structures, 2 runs (127 to 128 atoms): 62 to 370 s each on 4 vCPUs (AMD EPYC).", "r²SCAN relaxations of one site, in our DFT code, 2 runs (127 to 128 atoms): 83 to 92 s each on 8 vCPUs (AMD EPYC, AMD EPYC 9755)."]}